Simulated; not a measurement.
{"series": "Responses to fields and strains: Fluorite oxides with 2 Ce on cation sites, in a cell of 32 formula units, as a (111) film at +1% strain", "what_changes": "the host", "about": "These values are gathered from the members' own records, and the series may have further members that aren't given here. A pair of members is compared in the methods that have both. The methods disagree on it if two put it in opposite orders, each by more than any stated margin, and it's otherwise too close to tell if one is within that margin. Signs are counted likewise. A percentage is null where the mean size is within the margin. Agreement between methods doesn't show that they're right.", "quantities": [{"quantity": "the polar phase's static permittivity normal to the film", "methods_and_checks": ["DFT, for one domain at 0 K, from structures that the learned potential PET-MAD proposed. Each functional has its own relaxations. Against measurements, the static permittivity of stress-free cells in r²SCAN+rVV10 had errors of −31 to +145% (8 values) in HfO2 and its alloys and −11 to +27% (6 values) in ZrO2 and its alloys."], "members": [{"member": "Hf0.5Zr0.5O2", "r²SCAN+rVV10": 24.6, "r²SCAN": 25.5, "PBEsol": 26.0, "LDA": 24.4}, {"member": "HfO2", "r²SCAN+rVV10": 22.4, "r²SCAN": 23.2, "PBEsol": 23.8, "LDA": 22.6}, {"member": "ZrO2", "r²SCAN+rVV10": 27.0, "r²SCAN": 28.0, "PBEsol": 28.4, "LDA": 26.5}], "agreement": {"margin": 0.3, "all methods": {"on_each_member's_sign": {"agree": 3, "disagree": 0}, "on_each_pair's_order": {"agree": 3, "disagree": 0}}, "r²SCAN against r²SCAN+rVV10": {"on_each_member's_sign": {"agree": 3, "disagree": 0}, "on_each_pair's_order": {"agree": 3, "disagree": 0}, "mean_difference": 0.9, "mean_absolute_difference_as_percent_of_the_mean_size": 3.6, "mean_absolute_difference_in_changes_between_members_as_percent_of_their_mean_size": 4.3}, "PBEsol against r²SCAN+rVV10": {"on_each_member's_sign": {"agree": 3, "disagree": 0}, "on_each_pair's_order": {"agree": 3, "disagree": 0}, "mean_difference": 1.4, "mean_absolute_difference_as_percent_of_the_mean_size": 5.7, "mean_absolute_difference_in_changes_between_members_as_percent_of_their_mean_size": 0.0}, "LDA against r²SCAN+rVV10": {"on_each_member's_sign": {"agree": 3, "disagree": 0}, "on_each_pair's_order": {"agree": 3, "disagree": 0}, "mean_difference": -0.167, "mean_absolute_difference_as_percent_of_the_mean_size": 1.2, "mean_absolute_difference_in_changes_between_members_as_percent_of_their_mean_size": 15.2}}}, {"quantity": "the polar phase's e33, in C/m²", "methods_and_checks": ["DFT, for one domain at 0 K, from structures that the learned potential PET-MAD proposed. Each functional has its own relaxations. Signs are for an axis along the polarisation, as counted from the fluorite structure. This quantity wasn't checked against measurements in HfO2 or ZrO2."], "members": [{"member": "Hf0.5Zr0.5O2", "r²SCAN+rVV10": -1.48, "r²SCAN": -1.36, "PBEsol": -1.38, "LDA": -1.52}, {"member": "HfO2", "r²SCAN+rVV10": -1.39, "r²SCAN": -1.31, "PBEsol": -1.31, "LDA": -1.41}, {"member": "ZrO2", "r²SCAN+rVV10": -1.62, "r²SCAN": -1.47, "PBEsol": -1.51, "LDA": -1.68}], "agreement": {"margin": 0.015, "all methods": {"on_each_member's_sign": {"agree": 3, "disagree": 0}, "on_each_pair's_order": {"agree": 3, "disagree": 0}}, "r²SCAN against r²SCAN+rVV10": {"on_each_member's_sign": {"agree": 3, "disagree": 0}, "on_each_pair's_order": {"agree": 3, "disagree": 0}, "mean_difference": 0.117, "mean_absolute_difference_as_percent_of_the_mean_size": 7.8, "mean_absolute_difference_in_changes_between_members_as_percent_of_their_mean_size": 30.4}, "PBEsol against r²SCAN+rVV10": {"on_each_member's_sign": {"agree": 3, "disagree": 0}, "on_each_pair's_order": {"agree": 3, "disagree": 0}, "mean_difference": 0.0967, "mean_absolute_difference_as_percent_of_the_mean_size": 6.5, "mean_absolute_difference_in_changes_between_members_as_percent_of_their_mean_size": 13.0}, "LDA against r²SCAN+rVV10": {"on_each_member's_sign": {"agree": 3, "disagree": 0}, "on_each_pair's_order": {"agree": 3, "disagree": 0}, "mean_difference": -0.04, "mean_absolute_difference_as_percent_of_the_mean_size": 2.7, "mean_absolute_difference_in_changes_between_members_as_percent_of_their_mean_size": 17.4}}}, {"quantity": "the polar phase's d33 with its plane clamped, in pm/V", "methods_and_checks": ["DFT, for one domain at 0 K, from structures that the learned potential PET-MAD proposed. Each functional has its own relaxations. Signs are for an axis along the polarisation, as counted from the fluorite structure. This quantity wasn't checked against measurements in HfO2 or ZrO2."], "members": [{"member": "Hf0.5Zr0.5O2", "r²SCAN+rVV10": -2.22, "r²SCAN": -2.49, "PBEsol": -2.01, "LDA": -1.61}, {"member": "HfO2", "r²SCAN+rVV10": -1.91, "r²SCAN": -2.21, "PBEsol": -1.78, "LDA": -1.41}, {"member": "ZrO2", "r²SCAN+rVV10": -2.3, "r²SCAN": -2.51, "PBEsol": -2.01, "LDA": -1.59}], "agreement": {"margin": 0.05, "all methods": {"on_each_member's_sign": {"agree": 3, "disagree": 0}, "on_each_pair's_order": {"agree": 2, "disagree": 0, "too_close_to_tell": 1}}, "r²SCAN against r²SCAN+rVV10": {"on_each_member's_sign": {"agree": 3, "disagree": 0}, "on_each_pair's_order": {"agree": 2, "disagree": 0, "too_close_to_tell": 1}, "mean_difference": -0.26, "mean_absolute_difference_as_percent_of_the_mean_size": 12.1, "mean_absolute_difference_in_changes_between_members_as_percent_of_their_mean_size": 23.1}, "PBEsol against r²SCAN+rVV10": {"on_each_member's_sign": {"agree": 3, "disagree": 0}, "on_each_pair's_order": {"agree": 2, "disagree": 0, "too_close_to_tell": 1}, "mean_difference": 0.21, "mean_absolute_difference_as_percent_of_the_mean_size": 9.8, "mean_absolute_difference_in_changes_between_members_as_percent_of_their_mean_size": 41.0}, "LDA against r²SCAN+rVV10": {"on_each_member's_sign": {"agree": 3, "disagree": 0}, "on_each_pair's_order": {"agree": 2, "disagree": 0, "too_close_to_tell": 1}, "mean_difference": 0.607, "mean_absolute_difference_as_percent_of_the_mean_size": 28.3, "mean_absolute_difference_in_changes_between_members_as_percent_of_their_mean_size": 53.8}}}, {"quantity": "the tetragonal phase's static permittivity normal to the film, with its fourfold axis at about 55° to the film's normal", "methods_and_checks": ["DFT, for one domain at 0 K, from structures that the learned potential PET-MAD proposed. Each functional has its own relaxations. Against measurements, the static permittivity of stress-free cells in r²SCAN+rVV10 had errors of −31 to +145% (8 values) in HfO2 and its alloys and −11 to +27% (6 values) in ZrO2 and its alloys."], "members": [{"member": "Hf0.5Zr0.5O2", "note": "In r²SCAN the tetragonal cell has distorted with the cell's own period, and only 50% of the Hf and Zr that could have eight bonds keep them. That can halve its permittivity. The other methods are in a less distorted form. The tetragonal phase's atoms moved further after its cell was relaxed, which leaves a stress of 0.3 GPa in r²SCAN.", "r²SCAN+rVV10": 43.8, "r²SCAN": 37.8, "PBEsol": 44.9, "LDA": 37.9}, {"member": "HfO2", "note": "In every method the tetragonal cell has distorted with the cell's own period, and only 27 to 60% of the Hf and Zr that could have eight bonds keep them. That can halve its permittivity. The tetragonal phase's atoms moved further after its cell was relaxed, which leaves a stress of 0.5 GPa in r²SCAN+rVV10.", "r²SCAN+rVV10": 44.8, "r²SCAN": 25.6, "PBEsol": 35.9, "LDA": 53.0}, {"member": "ZrO2", "r²SCAN+rVV10": 38.9, "r²SCAN": 41.5, "PBEsol": 40.4, "LDA": 34.8}], "agreement": {"margin": 0.4, "all methods": {"on_each_member's_sign": {"agree": 3, "disagree": 0}, "on_each_pair's_order": {"agree": 0, "disagree": 3}}, "r²SCAN against r²SCAN+rVV10": {"on_each_member's_sign": {"agree": 3, "disagree": 0}, "on_each_pair's_order": {"agree": 0, "disagree": 3}, "mean_difference": -7.53, "mean_absolute_difference_as_percent_of_the_mean_size": 21.8, "mean_absolute_difference_in_changes_between_members_as_percent_of_their_mean_size": 369.5}, "PBEsol against r²SCAN+rVV10": {"on_each_member's_sign": {"agree": 3, "disagree": 0}, "on_each_pair's_order": {"agree": 1, "disagree": 2}, "mean_difference": -2.1, "mean_absolute_difference_as_percent_of_the_mean_size": 9.0, "mean_absolute_difference_in_changes_between_members_as_percent_of_their_mean_size": 176.3}, "LDA against r²SCAN+rVV10": {"on_each_member's_sign": {"agree": 3, "disagree": 0}, "on_each_pair's_order": {"agree": 3, "disagree": 0}, "mean_difference": -0.6, "mean_absolute_difference_as_percent_of_the_mean_size": 14.3, "mean_absolute_difference_in_changes_between_members_as_percent_of_their_mean_size": 239.0}}}, {"quantity": "the monoclinic phase's static permittivity normal to the film, with its long axis (when stress-free) at about 55° to the film's normal, its twofold axis at about 55° to the film's normal and the normal within its obtuse angle", "methods_and_checks": ["DFT, for one domain at 0 K, from structures that the learned potential PET-MAD proposed. Each functional has its own relaxations. Against measurements, the static permittivity of stress-free cells in r²SCAN+rVV10 had errors of −31 to +145% (8 values) in HfO2 and its alloys and −11 to +27% (6 values) in ZrO2 and its alloys."], "members": [{"member": "Hf0.5Zr0.5O2", "r²SCAN+rVV10": 22.2, "r²SCAN": 22.6, "PBEsol": 23.0, "LDA": 21.7}, {"member": "ZrO2", "r²SCAN+rVV10": 23.8, "r²SCAN": 24.1, "PBEsol": 24.4, "LDA": 22.9}], "agreement": {"margin": 0.2, "all methods": {"on_each_member's_sign": {"agree": 2, "disagree": 0}, "on_each_pair's_order": {"agree": 1, "disagree": 0}}, "r²SCAN against r²SCAN+rVV10": {"on_each_member's_sign": {"agree": 2, "disagree": 0}, "on_each_pair's_order": {"agree": 1, "disagree": 0}, "mean_difference": 0.35, "mean_absolute_difference_as_percent_of_the_mean_size": 1.5, "mean_absolute_difference_in_changes_between_members_as_percent_of_their_mean_size": 6.3}, "PBEsol against r²SCAN+rVV10": {"on_each_member's_sign": {"agree": 2, "disagree": 0}, "on_each_pair's_order": {"agree": 1, "disagree": 0}, "mean_difference": 0.7, "mean_absolute_difference_as_percent_of_the_mean_size": 3.0, "mean_absolute_difference_in_changes_between_members_as_percent_of_their_mean_size": 12.5}, "LDA against r²SCAN+rVV10": {"on_each_member's_sign": {"agree": 2, "disagree": 0}, "on_each_pair's_order": {"agree": 1, "disagree": 0}, "mean_difference": -0.7, "mean_absolute_difference_as_percent_of_the_mean_size": 3.0, "mean_absolute_difference_in_changes_between_members_as_percent_of_their_mean_size": 25.0}}}]}